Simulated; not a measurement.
{"formula": "La3NSe3", "space_group": "Pnma", "property": "electronic permittivity and Born charges", "method": {"name": "HSE06 perturbation theory, with the ions held, on the structure from r²SCAN+rVV10", "program": "dft", "known_error": "In our tests of HSE06 on 19 crystals without moments, the electronic permittivity was typically 2% from the measured one, and at worst 35% too low."}, "notes": ["The indices and the reflectance, at normal incidence, hold well below the gap and above the vibrations, and the polarisability is by Clausius and Mossotti's relation. A single permittivity is a mean over directions, and the single index and the reflectance follow from the mean electronic permittivity. The principal indices are listed lowest first, and the birefringence is their spread.", "Tensors have x along a and y in the plane of a and b, and a Born tensor is that of the atom at its site's listed position, with a row for each direction of the field. An element's sites are numbered in the structure's order.", "The structure's stability wasn't tested in HSE06.", "The remaining notes are on the crystal's structure and ground state.", "The gap in r²SCAN+rVV10 is typically 20 to 30% too narrow, by our tests."], "caution": "Some of these results are doubtful; see the notes after them.", "structure": {"cell": {"a": 12.778, "b": 4.253, "c": 13.566}, "sites": [["La", "4c", 0.0322, 0.25, 0.1553], ["La", "4c", 0.0866, 0.25, 0.6288], ["La", "4c", 0.2204, 0.25, 0.8686], ["N", "4c", 0.0531, 0.25, 0.7966], ["Se", "4c", 0.0808, 0.25, 0.3924], ["Se", "4c", 0.2676, 0.25, 0.2001], ["Se", "4c", 0.3621, 0.25, 0.5039]], "relaxed_in": "r²SCAN+rVV10", "starting_structure": "a guess, made by putting other elements into another crystal's structure, and relaxing or resizing it with learned potentials"}, "values": {"electronic_permittivity": 6.7, "refractive_index": 2.59, "principal_refractive_indices": [2.578, 2.595, 2.596], "birefringence": 0.018, "reflectance_below_the_gap": 0.196, "electronic_polarisability_Å3_per_formula_unit": 28.8, "electronic_permittivity_tensor": [[6.74, 0, 0], [0, 6.73, 0], [0, 0, 6.65]], "born_charges_e": [{"site": "La1", "mean": 4.06, "tensor": [[4.09, 0, -0.03], [0, 4.42, 0], [-0.29, 0, 3.67]]}, {"site": "La2", "mean": 4.01, "tensor": [[3.55, 0, 0.42], [0, 3.95, 0], [0.09, 0, 4.52]]}, {"site": "La3", "mean": 3.89, "tensor": [[4.02, 0, 0.25], [0, 4.23, 0], [0.31, 0, 3.43]]}, {"site": "N", "mean": -3.95, "tensor": [[-3.65, 0, -0.14], [0, -4.15, 0], [0.15, 0, -4.06]]}, {"site": "Se1", "mean": -2.71, "tensor": [[-3.01, 0, -0.16], [0, -2.59, 0], [-0.24, 0, -2.51]]}, {"site": "Se2", "mean": -2.67, "tensor": [[-2.75, 0, 0.1], [0, -3.05, 0], [-0.01, 0, -2.21]]}, {"site": "Se3", "mean": -2.63, "tensor": [[-2.24, 0, -0.12], [0, -2.82, 0], [-0.3, 0, -2.84]]}]}, "ground_state": {"method": "r²SCAN+rVV10", "program": "dft", "energy_above_hull_meV_per_atom": 0, "magnetic_order": "none"}, "notes_on_the_results": {"notes": ["Where the gap without exact exchange is narrow or closed, as it is here, HSE06's electronic permittivity can be far off.", "The remaining notes are on the crystal's structure and ground state.", "Learned potentials relaxed some other structures of this formula and put them higher, and DFT didn't calculate them, so one may still be lower."]}, "run_times": {"this_property": ["HSE06 single point (28 atoms, 12 k-points): 1.7 min on 16 vCPUs (Intel Xeon).", "HSE06 DFPT permittivity and Born charges with their ground state (28 atoms, 12 k-points, further k-points of its own for the field's response): 10 min on 32 vCPUs (Intel Xeon).", "Together these used 6.0 vCPU-hours."]}}